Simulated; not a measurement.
{"formula": "Mn2Al3Si3O11(OH)3", "space_group": "P2_1/m", "property": "the elastic constants, and the bulk, shear and Young's moduli", "method": {"name": "small strains, starting from the crystal as relaxed in LDA", "program": "our DFT code", "run_in": "LDA", "as_run": ["Our DFT code strained the relaxed crystal, in LDA."], "in_general": "The cell is strained slightly along each independent direction, its atoms are relaxed, and the elastic constants are read from the stresses, in the ground state's own method and magnetic order. The moduli are Hill's means for a dense polycrystal at 0 K. They say how a perfect crystal gives at first, and nothing of when it yields or breaks. Our DFT code, VASP or ABINIT gives the forces and stresses, and our own scripts fit the constants to them. Outside our DFT code they also relax the atoms, and they correct VASP's stress for its cutoff.", "caveats": ["This is ideal sursassite. The mineral also holds some Ca, Mg and Fe."]}, "notes": ["Our DFT code strained the relaxed crystal, in LDA."], "values": {"bulk_modulus_in_GPa": 156, "shear_modulus_in_GPa": 85, "Young's_modulus_in_GPa": 215}, "structure": {"cell": {"a": 8.539, "b": 5.686, "c": 9.507, "beta": 109.13}, "sites": [["Mn", "2e", 0.246, 0.25, 0.3318], ["Mn", "2e", 0.3339, 0.25, 0.6861], ["Al", "2a", 0, 0, 0], ["Al", "2b", 0.5, 0, 0], ["Al", "2c", 0, 0, 0.5], ["H", "2e", 0.0605, 0.25, 0.7435], ["H", "2e", 0.2165, 0.25, 0.9741], ["H", "2e", 0.4442, 0.25, 0.182], ["Si", "2e", 0.6532, 0.25, 0.4853], ["Si", "2e", 0.7075, 0.25, 0.8049], ["Si", "2e", 0.8059, 0.25, 0.1949], ["O", "2e", 0.0588, 0.25, 0.6342], ["O", "2e", 0.0915, 0.25, 0.9229], ["O", "2e", 0.4083, 0.25, 0.0668], ["O", "2e", 0.4872, 0.25, 0.346], ["O", "2e", 0.573, 0.25, 0.8952], ["O", "2e", 0.5849, 0.25, 0.6299], ["O", "2e", 0.9079, 0.25, 0.0774], ["O", "2e", 0.953, 0.25, 0.3605], ["O", "4f", 0.1837, 0.513, 0.1727], ["O", "4f", 0.2304, 0.5119, 0.5024], ["O", "4f", 0.3105, 0.5201, 0.8291]], "relaxed_in": "LDA", "starting_structure": "a measured one from the Crystallography Open Database"}, "notes_on_the_results": {"notes": ["Elastic constants in GPa (atoms relaxed under strains of about 1%, x along a and y in the plane of a and b, averaged over magnetic domains): C₁₁ = 244, C₁₂ = 104, C₁₃ = 94.3, C₂₂ = 311, C₂₃ = 83.6, C₃₃ = 301, C₄₄ = 66.8, C₅₅ = 84.9, C₆₆ = 91.6, C₁₅ = 22.4, C₂₅ = 13.6, C₃₅ = 1.2, C₄₆ = 15.2.", "A polycrystal, by Hill's mean: bulk modulus 156 GPa, shear modulus 84.6 GPa, Young's modulus 215 GPa, Poisson's ratio 0.27."]}, "run_times": {"this_calculation": ["Our DFT code, LDA relaxation in a fixed cell for the elastic constants, 13 runs (100 atoms, 24 k-points, spin-polarised): from 1.8 min to 5.0 min (both of those: 6 steps) on 16 vCPUs, summing to 38 min."]}}